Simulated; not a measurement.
{"step": "the N vacancy + H₂ → 2 H on its cations, in a cell of charge +1", "site": "a vacancy of N", "place": "1.5 Å into the GaN from interface 1, the Ga face, (0001), of GaN under Al₂SiO₅", "stack": "Al₂SiO₅ on GaN(0001)", "series": ["the reactions of one N vacancy (at N122, a vacancy of N) in a stack of Al₂SiO₅ on GaN(0001), by the reagent", "the step the N vacancy + H₂ → 2 H on its cations, in a cell of charge +1, at the N vacancy of GaN in a stack of Al₂SiO₅ on GaN(0001), by its depth at interface 1, the Ga face, (0001), of GaN under Al₂SiO₅"], "model": "The clean cell has 275 atoms and is 11.5 × 11.5 Å in the plane. It repeats 13 Å of GaN and 11 Å of amorphous Al₂SiO₅, with no vacuum. The cell is a periodic stack of 13 Å of GaN(0001), at its own r²SCAN lattice in the plane, and 11 Å of amorphous Al₂SiO₅, of about 2.8 g/cm³. The channel's two faces have 14 Ga–O, 7 N–Al, 5 N–Si, 3 N–H and 1 Ga–H bonds. The film has just enough oxygen to close every shell. The learned potentials NEP89 and PET-MAD melted the film and cooled it over about 110 ps, with restraints that kept the faces' chosen bonds, the layers and a small dipole, and kept it from crystallising. It was chosen from several such quenches for a clean gap and a weak field in the channel, in r²SCAN. r²SCAN made and undid 12 defects in it, to let it settle, and relaxed its atoms and its period. A real interface has many local structures, and this is only one model.", "method": "Plane-wave PAW DFT in our DFT code, with waves that fade out about a cutoff of 510 eV and end at 561, the one k-point (¼, ¼, ¼) and 0.01 eV of Gaussian smearing. A model of springs sketched routes for this step, with its possible partners and the sides from which they meet. A learned potential followed those, and proposed 4 routes. The meta-GGA r²SCAN took a single point at each one's top, and relaxed the ends of each, with all atoms free in a fixed lattice. It ran a climbing-image nudged elastic band of five inner images on 1 of them. The screened hybrid HSE06 then relaxed that route's ends and band again. The values in the double range-separated hybrid HISS are single points on HSE06's structures. A charge's periodic images are removed by this study's own solution of Komsa and Pasquarello's model for layered dielectrics. A band edge is the bulk's in the same functional, lined up by the potential in its layer. Every functional's start, top and end were solved with a search for lower electronic states. This is one step at one site of one model, and another mechanism can be lower. The energies have no vibrations, tunnelling or temperature.", "known_errors": "Against 10 measured activation energies of H₂'s reaction with dangling bonds and of the H's loss, with zero-point terms, HSE06 was 0.35 eV off on average (16% of their size). That missed our marks, but beat predicting no change between like cases. The others' mean misses were: HISS 0.36 eV (17%), r²SCAN 0.39 eV (18%). At the Si and Ge of a channel, its barriers counted from H₂ in the gas were on average 0.33 eV too low (21%), and its energies to free an H atom 0.48 eV too high (18%). Some of the measured barriers count from H₂ dissolved in the oxide, which could move that first error by 0.1 eV (6%) either way. Those are all in Si, SiGe, SiC or SiO₂, and no other material's, passivant's or step's energy was checked. In 162 cases drawn at random, a wider search from another seed found a top over 0.1 eV lower in r²SCAN for 11, by up to 1.05 eV (65% of its barrier). In 124 cases, VASP's r²SCAN barrier on the same structures differed by 0.01 eV on average (0.9%).", "notes": ["The two paths differ in whether Ga107–Ga137 changes, so some of the functionals' spread may come from that."], "conventions": "The reaction energy is the end's less the start's. Each is this route's own local minimum, with the reactants or the products side by side, and their lowest form can lie well under it. Atoms keep their numbers in the clean stack, but for added ones and the site's own H, which follow those, and z runs across the layers. Each near atom is given in one periodic image, so a bond may cross the cell's edge. An IAO charge is an atom's charge in our DFT code's intrinsic atomic orbitals. This thin cell's gap is wider than the bulk's, so it can hold a carrier on atoms that it would leave in a thick layer.", "bonds_in_HSE06": {"broken": ["H276–H277"], "formed": ["Ga107–H277", "Ga137–H277", "Ga140–H276"]}, "barrier_eV": {"HSE06": 0.34, "HISS": 0.38, "r²SCAN": 0.26}, "reverse_barrier_eV": {"HSE06": 1.66, "HISS": 1.87, "r²SCAN": 1.6}, "reaction_energy_eV": {"HSE06": -1.32, "HISS": -1.48, "r²SCAN": -1.34}, "agreement_of_the_functionals": {"spread_of_the_barrier": "0.12 eV, or 35% of HSE06's barrier", "all_give_the_reaction_energy_one_sign": true}, "paths": {"HSE06": {"distance_along_it_angstrom": [0.0, 0.85, 1.67, 2.26, 2.9, 3.49, 4.06], "uncorrected_energy_eV": [0.0, 0.06, 0.34, -0.32, -0.94, -1.2, -1.32], "lengths_angstrom": {"Ga107–H277": [3.24, 2.99, 2.51, 2.19, 1.82, 1.75, 1.74], "Ga137–H276": [3.28, 2.81, 2.57, 2.6, 2.57, 2.72, 2.8], "Ga137–H277": [2.6, 2.36, 2.13, 2.0, 1.99, 1.81, 1.72], "Ga140–H276": [2.41, 2.63, 2.55, 2.57, 2.34, 1.91, 1.73], "Ga143–H276": [2.03, 1.87, 1.64, 1.53, 1.57, 1.67, 1.75], "H276–H277": [0.77, 0.78, 0.96, 1.55, 1.95, 1.97, 1.95]}}, "r²SCAN": {"distance_along_it_angstrom": [0.0, 0.58, 1.09, 1.65, 2.48, 3.27, 3.98], "uncorrected_energy_eV": [0.0, 0.03, 0.11, 0.26, -0.63, -1.14, -1.34], "lengths_angstrom": {"Ga107–Ga137": [2.86, 2.9, 2.97, 3.11, 3.29, 3.27, 3.23], "Ga107–H277": [3.23, 3.1, 2.83, 2.54, 2.08, 1.77, 1.73], "Ga137–H276": [3.28, 2.98, 2.71, 2.58, 2.58, 2.7, 2.81], "Ga137–H277": [2.61, 2.43, 2.3, 2.13, 1.97, 1.85, 1.71], "Ga140–H276": [2.41, 2.57, 2.61, 2.55, 2.54, 1.97, 1.72], "Ga143–H276": [2.02, 1.91, 1.79, 1.64, 1.53, 1.64, 1.74], "H276–H277": [0.77, 0.78, 0.8, 0.95, 1.75, 2.0, 1.96]}}}, "hydrogen's_vibrations_in_r²SCAN": {"moving_atoms_with_all_others_held": ["H276", "H277"], "harmonic_modes_per_cm": {"start": [283, 556, 709, 838, 1123, 3791], "top": ["337i", 495, 911, 1042, 1561, 1804], "end": [627, 756, 864, 1220, 1504, 1522]}, "zero_point_energy_to_add_eV": {"barrier": {"H": -0.092, "D": -0.065}, "reverse_barrier": {"H": -0.042, "D": -0.03}, "reaction_energy": {"H": -0.05, "D": -0.035}}}, "rates": {"about": "Estimates as (kT/h) exp(−barrier/kT), with any zero-point term above, and with no entropy or tunnelling. They are for atoms that already lie as at that end, so the supply of a reactant isn't in them. A barrier under 0.15 eV has none, nor has a path with no top between its ends, or an end that is held or that lies over a dip. The isotope ratio is from the harmonic partition functions of the modes above. An error of 0.1 eV is a factor of 18 at 125 °C, and of 6 at 400 °C.", "forward at 125 °C": {"log10_per_second": {"HSE06": 9.8, "HISS": 9.3, "r²SCAN": 10.8}, "spread_in_decades": 1.5, "rate_over_that_with_D_for_every_moving_H": 2.9}, "forward at 400 °C": {"log10_per_second": {"HSE06": 11.3, "HISS": 11.0, "r²SCAN": 11.9}, "spread_in_decades": 0.9, "rate_over_that_with_D_for_every_moving_H": 2.2}, "reverse at 125 °C": {"log10_per_second": {"HSE06": -7.6, "HISS": -10.2, "r²SCAN": -6.8}, "spread_in_decades": 3.4, "rate_over_that_with_D_for_every_moving_H": 1.5}, "reverse at 400 °C": {"log10_per_second": {"HSE06": 1.0, "HISS": -0.5, "r²SCAN": 1.5}, "spread_in_decades": 2.0, "rate_over_that_with_D_for_every_moving_H": 1.4}}, "electrons_in_HSE06": {"gap of GaN, eV": 3.21, "start": {"iao_charges": {"H276": 0.15, "H277": -0.02, "Ga140": 0.76, "Ga137": 0.69, "Ga107": 0.63, "Ga143": 0.98}, "localised orbitals over the valence edge of GaN": [{"eV": -0.03, "spin": "both", "filling": 1.0, "largest_shares": {"Ga137": 0.14, "Ga107": 0.13, "Ga140": 0.09, "H277": 0.06}}, {"eV": 3.51, "spin": "both", "filling": 0.0, "largest_shares": {"Ga140": 0.14, "Ga137": 0.07, "H277": 0.07, "Ga107": 0.05}}]}, "top": {"iao_charges": {"H276": -0.1, "H277": 0.06, "Ga140": 0.79, "Ga137": 0.81, "Ga107": 0.68, "Ga143": 0.88}, "localised orbitals over the valence edge of GaN": [{"eV": 0.18, "spin": "both", "filling": 1.0, "largest_shares": {"H276": 0.15, "H277": 0.14, "Ga107": 0.09, "Ga140": 0.06}}, {"eV": 3.4, "spin": "both", "filling": 0.0, "largest_shares": {"Ga140": 0.12, "H277": 0.12, "Ga137": 0.08, "Ga107": 0.07}}]}, "end": {"iao_charges": {"H276": -0.18, "H277": -0.17, "Ga140": 0.88, "Ga137": 0.88, "Ga107": 0.8, "Ga143": 0.91}, "localised orbitals over the valence edge of GaN": [{"eV": 3.51, "spin": "both", "filling": 0.0, "largest_shares": {"Ga143": 0.1, "Ga140": 0.09, "H276": 0.09, "N125": 0.06}}]}}, "ends_in_HSE06": {"start": [{"atom": "H276", "bonds_angstrom": {"H277": 0.775}}, {"atom": "H277", "bonds_angstrom": {"H276": 0.775}}, {"atom": "Ga140", "bonds_angstrom": {"N127": 1.898, "O155": 1.901, "N126": 1.909}, "bond_angles_degrees": [98.5, 111.9, 114.4]}, {"atom": "Ga137", "bonds_angstrom": {"O152": 1.881, "N123": 1.927, "N121": 1.946}, "bond_angles_degrees": [98.6, 108.7, 112.8]}, {"atom": "Ga107", "bonds_angstrom": {"N95": 1.947, "N92": 1.948, "N98": 1.954}, "bond_angles_degrees": [107.8, 108.5, 109.5]}, {"atom": "Ga143", "bonds_angstrom": {"O158": 1.822, "N129": 1.905, "N125": 1.931}, "bond_angles_degrees": [101.4, 113.1, 143.5]}], "end": [{"atom": "H276", "bonds_angstrom": {"Ga140": 1.727, "Ga143": 1.752}, "bond_angles_degrees": [152.3]}, {"atom": "H277", "bonds_angstrom": {"Ga137": 1.72, "Ga107": 1.736}, "bond_angles_degrees": [139.1]}, {"atom": "Ga140", "bonds_angstrom": {"H276": 1.727, "O155": 1.853, "N126": 1.886, "N127": 1.961}, "bond_angles_degrees": [92.3, 97.7, 102.7, 109.6, 126.3, 130.2]}, {"atom": "Ga137", "bonds_angstrom": {"H277": 1.72, "O152": 1.845, "N123": 1.883, "N121": 1.889}, "bond_angles_degrees": [100.5, 104.3, 104.9, 113.4, 113.7, 120.0]}, {"atom": "Ga107", "bonds_angstrom": {"H277": 1.736, "N92": 1.909, "N98": 1.911, "N95": 1.911}, "bond_angles_degrees": [89.7, 110.8, 111.0, 111.4, 115.7, 116.4]}, {"atom": "Ga143", "bonds_angstrom": {"H276": 1.752, "O158": 1.814, "N129": 1.91, "N125": 1.992}, "bond_angles_degrees": [95.4, 100.3, 101.0, 110.4, 117.8, 127.6]}]}, "near_atoms_in_HSE06_angstrom": {"start": {"H277": [0.29, -0.43, 0.73], "H276": [0.65, -0.76, 1.33], "Ga140": [1.79, 0.86, -0.05], "Ga137": [-1.25, 1.49, -0.11], "Ga143": [-0.56, -2.25, 0.64], "Ga107": [0.02, 0.32, -2.41], "O152": [-1.33, 1.29, 1.76], "O155": [1.86, 1.13, 1.83], "N125": [-2.2, -2.03, -0.35], "Al189": [0.27, 1.45, 2.68], "N129": [0.86, -2.95, -0.42], "N126": [3.04, -0.48, -0.61], "N121": [-3.07, 0.97, -0.54], "O158": [0.14, -2.4, 2.31], "N98": [-0.41, -1.49, -3.02], "N127": [2.22, 2.62, -0.61], "O217": [-0.04, -0.04, 3.51], "Ga147": [2.63, -2.29, 0.07], "N123": [-0.87, 3.33, -0.53], "N92": [-1.33, 1.54, -3.11], "N95": [1.76, 0.79, -3.14], "O162": [2.75, -1.74, 1.77], "Si258": [-0.31, -1.59, 3.63], "Ga106": [-3.1, 1.01, -2.5], "Ga112": [2.21, 2.59, -2.55], "Ga108": [-0.87, 3.34, -2.51], "Al192": [3.5, 1.56, 2.51], "Ga139": [-2.7, -3.91, 0.01], "Ga142": [0.47, -4.79, 0.21], "Ga144": [4.8, 0.02, 0.08], "O154": [-2.23, -3.81, 1.79], "Ga83": [-0.42, -1.52, -5.02], "Ga77": [-1.31, 1.53, -5.08], "N62": [0.01, 0.25, -5.71]}, "top, those over 0.1 Å from the start": {"H277": [0.0, 0.0, 0.0], "H276": [-0.16, -0.48, 0.81], "Ga137": [-1.37, 1.63, -0.04], "Ga143": [-0.46, -2.08, 0.62], "O154": [-2.26, -3.96, 1.85]}, "end, those over 0.1 Å from the start": {"H277": [-0.36, 0.68, -1.0], "H276": [0.53, -0.31, 0.43], "Ga140": [1.94, 0.66, 0.23], "Ga137": [-1.44, 1.62, -0.06], "Ga143": [-0.3, -1.85, 0.49], "Ga107": [-0.05, 0.31, -2.67], "O155": [1.95, 1.14, 2.02], "N125": [-2.11, -1.97, -0.34], "N126": [3.14, -0.52, -0.61], "O158": [0.16, -2.22, 2.2], "N127": [2.15, 2.46, -0.53], "O217": [-0.1, 0.03, 3.59], "N92": [-1.38, 1.57, -3.19], "Al192": [3.6, 1.59, 2.6], "Ga139": [-2.6, -3.85, 0.07], "O154": [-2.24, -3.98, 1.87]}}, "run_times": ["r²SCAN relaxation in our DFT code (275 atoms): 123 s on 16 vCPUs (AMD EPYC).", "r²SCAN single point with a search for lower states in our DFT code, 4 runs (275 to 276 atoms): 134 to 561 s each on 16 vCPUs (AMD EPYC, Intel Xeon).", "sketches of the reaction's routes from a model of springs: 5 s on 2 vCPUs (AMD EPYC).", "searches for saddles and their ends with a learned potential, and not DFT (276 atoms): 25 s on one shared H100.", "r²SCAN single point in our DFT code, 4 runs (276 atoms): 48 to 172 s each on 16 vCPUs (AMD EPYC, Intel Xeon).", "r²SCAN relaxation of a reaction's end in our DFT code, 8 runs (276 atoms): 93 to 764 s each on 16 vCPUs (AMD EPYC, AMD EPYC 9755, AMD EPYC 9R45, Intel Xeon).", "r²SCAN elastic band in our DFT code (276 atoms): 1,465 s on 16 vCPUs (Intel Xeon).", "HSE06 relaxation in our DFT code (275 atoms): 426 s on 16 vCPUs (AMD EPYC).", "HSE06 single point with a search for lower states in our DFT code (275 atoms): 43 s on one H200.", "HSE06 relaxation of a reaction's end in our DFT code, 2 runs (276 atoms): 569 to 723 s each on 16 vCPUs (Intel Xeon, Intel Xeon 6975P-C).", "HSE06 elastic band in our DFT code (276 atoms): 4,921 s on 32 vCPUs (Intel Xeon).", "HSE06 single point with a search for lower states in our DFT code, 3 runs (276 atoms): 789 to 985 s each on 32 vCPUs (AMD EPYC).", "HISS single point with a search for lower states in our DFT code, 3 runs (276 atoms): 705 to 1,343 s each on 32 vCPUs (AMD EPYC, Intel Xeon).", "HISS single point with a search for lower states in our DFT code (275 atoms): 75 s on one H100.", "r²SCAN displacements of hydrogen in our DFT code, 3 runs (276 atoms): 482 to 752 s each on 16 vCPUs (AMD EPYC, Intel Xeon)."]}